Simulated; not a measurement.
{"formula": "Mg2Rh2In3", "space_group": "C2/m", "property": "optical response and colour of a metal", "method": {"name": "r²SCAN", "program": "dft", "known_error": "In our tests on 21 metals, its reflectance near 633 nm missed the measured one by 4 percentage points in the median, but by 19 to 28 in copper, TiN and AuAl₂, and in an earlier test by 38 in VN."}, "notes": ["The spectrum is that of independent particles, without local fields or spin–orbit coupling. The free electrons' damping isn't calculated, but taken as 0.1 eV. The transitions between bands are smeared by 0.1 eV, and their lifetimes, which would smooth peaks and dips, are left out.", "A reflectance is a flat surface's at normal incidence, and the colour is that of its mirror reflection in daylight. They and ε are means over polarisations. The film is free-standing and has that mean ε, and the sunlight is AM1.5G. The sphere is far smaller than the wavelength, and a value for a range is a mean over photon energy.", "The lowest plasmon is taken as the first energy at which ε₁ rises through zero with an ε₂ under 2, or under 5 if that zero is sharp. The strongest peak of energy loss can lie far higher. Over 8 eV ε₁ often grazes zero, so the plasmon can be many eV wide, and another zero could have counted. Its energy hasn't been tested against measurement."], "structure": {"cell": {"a": 9.698, "b": 4.126, "c": 7.229, "beta": 108.28}, "sites": [["Mg", "4i", 0.3448, 0, 0.1856], ["Rh", "4i", 0.3571, 0, 0.8035], ["In", "2a", 0, 0, 0], ["In", "4i", 0.1342, 0, 0.4539]], "relaxed_in": "r²SCAN", "starting_structure": "a guess, made by putting other elements into another crystal's structure, and relaxing or resizing it with learned potentials"}, "values": {"unscreened_plasma_energy_of_free_electrons_eV": 4.71, "least_unscreened_plasma_energy_over_polarisations_eV": 3.68, "polarisation_of_plasmon_and_onset": "in the direction in which the crystal conducts best", "lowest_plasmon_eV": 13.39, "interband_onset_eV": null, "reflectance_percent": {"450 nm": 51, "550 nm": 52, "633 nm": 54, "650 nm": 54}, "permittivity_at_633_nm": {"ε1": -1.8, "ε2": 17}, "interband_ε2": {"0.5 eV": 55, "0.75 eV": 35, "1 eV": 28, "1.25 eV": 21, "1.5 eV": 19, "2 eV": 17, "3 eV": 12, "5 eV": 6.4}, "plasmonic_quality_−ε1/ε2_at_633_nm": 0.1, "colour_CIELAB": {"L*": 77, "a*": 1, "b*": 2, "C*": 2}, "sunlight_absorbed_by_an_opaque_piece_percent": 40, "daylight_through_a_10_nm_film_percent": 28, "width_of_hyperbolic_range_eV": 0.0, "absorption_of_a_small_sphere_in_water_um2_per_um3": {"400 to 700 nm": 18, "700 to 1350 nm": 6.1}, "mean_interband_ε2_from_800_to_2500_nm": 29}, "ground_state": {"method": "r²SCAN", "program": "dft", "energy_above_hull_meV_per_atom": 44, "magnetic_order": "none"}, "notes_on_the_results": {"notes": ["The free electrons' plasma energy is 4.71 eV (5.2 along b, 5.1 at 18° from c and 3.7 at 36° from a). The plasmon is given for light polarised in the direction in which the crystal conducts best. With the transitions between bands, the lowest plasmon lies at 13.39 eV, where that polarisation's ε₁ rises through zero and ε₂, with the free electrons' part, is 0.82.", "For light polarised in the direction in which the crystal conducts best, the ε₂ of the transitions between bands is already over 1 at 0.3 eV, the lowest energy that is looked at, so no onset is given. A clear window, in which it stays under 1 just above the plasmon, is looked for only where the plasmon lies under 5 eV.", "At 633 nm, by axis, ε is −7.5 + 15i along b, −0.56 + 13i at 29° from a and 2.8 + 23i at 47° from c. Depending on the polarisation, the reflectance runs from 48 to 61%, a contrast of 14 points by the unrounded values.", "The absorption of a small sphere of it in water has no strong, clear peak between 0.5 and 5 eV, but rises to 81 μm² per μm³ by 5 eV. The sphere's plasmon needs ε₁ near −3.5 and a small ε₂.", "From 0.99 eV to 2.82 eV, ε₁ is negative for one polarisation and positive for another. But to count as hyperbolic it has to be larger in size than ε₂ in both, and no such range is 0.05 eV wide. Within that stretch it comes nearest at 1.48 eV, where ε is −16 + 17i along b and 8.8 + 23i at 49° from c."]}, "run_times": {"this_property": ["r²SCAN single point with independent-particle optics (7 atoms, 480 k-points, 240-point k-mesh for the optics, 99 bands, k·p interpolation between the k-points): 98 s on 4 vCPUs (AMD EPYC)."]}}